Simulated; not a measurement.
{"formula": "Sr2MnScSe5", "space_group": "Cmc2_1", "property": "band gap", "method": {"name": "HSE06, without phonons or spin–orbit coupling", "program": "dft", "known_error": "In our tests HSE06 and r²SCAN disagreed on which magnets are half-metals, as on Co₂MnSi and Co₂FeSi, and we have no test of one spin's gap against measurement."}, "notes": ["HSE06 exaggerates a metal's splitting of the spins, and can make a half-metal of one that really has no such gap, or no moments.", "The calculation keeps the crystal's symmetry, so it could miss a gap that needs orbitals or charges to order, or atoms to pair.", "The remaining notes are on the crystal's structure and ground state.", "Without a U, r²SCAN+rVV10 can turn an insulating sulfide or selenide with moments into a metal, as r²SCAN did GaV₄S₈ in our tests, though most such metals had no gap in HSE06 either.", "r²SCAN+rVV10 can give a metal moments that are too large, or that the real one lacks, and can choose the wrong order."], "structure": {"cell": {"a": 4.048, "b": 17.907, "c": 12.622}, "sites": [["Sr", "4a", 0, 0.1274, 0], ["Sr", "4a", 0, 0.1208, 0.3633], ["Mn", "4a", 0, 0.4419, 0.1121], ["Sc", "4a", 0, 0.2054, 0.7021], ["Se", "4a", 0, 0.0461, 0.7177], ["Se", "4a", 0, 0.2954, 0.3432], ["Se", "4a", 0, 0.3106, 0.0509], ["Se", "4a", 0, 0.3507, 0.683], ["Se", "4a", 0, 0.5006, 0.943]], "relaxed_in": "r²SCAN+rVV10", "starting_structure": "a calculated one from the Alexandria database"}, "values": {"band_gap_eV": 0.0, "gap_of_one_spin_eV": 2.54}, "ground_state": {"method": "r²SCAN+rVV10", "program": "dft", "energy_above_hull_meV_per_atom": 58, "band_gap_eV": 0.0, "magnetic_order": "ferromagnetic"}, "notes_on_the_results": {"notes": ["It is a half-metal in HSE06: the minority spin has a gap of 2.54 eV, with the Fermi level about 0.5 eV above the gap's lower edge.", "In r²SCAN+rVV10 it is a half-metal too."]}, "run_times": {"this_property": ["HSE06 single point with band energies, 2 runs (18 atoms, 60 k-points, bands at 9 k-points, spin-polarised): 2.8 to 2.9 min each on 32 vCPUs (AMD EPYC).", "PBEsol+U single point, 2 runs (18 atoms, 10 k-points, spin-polarised): 16 to 19 s each on 4 vCPUs (AMD EPYC).", "PBEsol+U search for the lowest filling of the orbitals (18 atoms, 10 k-points, spin-polarised, light settings): 32 s on 4 vCPUs (AMD EPYC).", "Together these used 3.1 vCPU-hours."]}}